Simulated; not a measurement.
{"formula": "Cs6VF12", "space_group": "R-3", "property": "a calculation that gave no result", "of": {"calculation": "the spins' linear response", "settings": {"transition": "Curie", "functional": "r2SCAN"}}, "method": {"name": "the spins' linear response, for the crystal as relaxed in r²SCAN", "program": "dft"}, "notes": ["The remaining notes are on the crystal's structure and ground state.", "r²SCAN can give a metal moments that are too large, or that the real one lacks, and can choose the wrong order."], "caution": "The crystal's structure or ground state is in some doubt; see the notes after the results.", "structure": {"cell": {"a": 12.737, "c": 11.474}, "sites": [["Cs", "18f", 0.0258, 0.2317, 0.6502], ["V", "3a", 0, 0, 0], ["F", "18f", 0.0187, 0.1228, 0.9106], ["F", "18f", 0.019, 0.2257, 0.397]], "relaxed_in": "r²SCAN", "starting_structure": "a calculated one from the Alexandria database"}, "ground_state": {"method": "r²SCAN", "program": "dft", "energy_above_hull_meV_per_atom": 58, "magnetic_order": "ferromagnetic", "kind_of_order_is_decided_in_this_method": false}, "notes_on_the_results": {"notes": ["The calculation in r²SCAN gave no ordering temperature. The response couldn't be completed, as happens where a moment dies on the finer mesh or the state is unstable, so there are no values.", "The remaining notes are on the crystal's structure and ground state.", "The magnetic order is undecided, since the lowest states are too close to rank with confidence.", "The ground state's Fermi level lies about 0.1 eV below a gap of about 1.0 eV, with 1 hole between them for every 19 atoms. The crystal's carriers and moments are those of holes in its anions' p bands. A functional without exact exchange spreads such holes too far, and so can a hybrid on the same symmetric structure. A real crystal would probably trap them, on single anions or in bonds between two, and not be a magnetic metal."]}, "run_times": {"this_calculation": ["r²SCAN single point (19 atoms, 54 k-points, spin-polarised, light settings): 18 s on 4 vCPUs (AMD EPYC 9R45).", "r²SCAN single point with exchange couplings, stopped by an error (19 atoms, 160 k-points, spin-polarised): 6.3 min on 16 vCPUs (Intel Xeon).", "Together these used 1.7 vCPU-hours."]}}